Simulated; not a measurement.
{"material": "amorphous SiO₂/largely crystalline HfO₂ with an oxide layer of 50% Pr and 50% Ti, at 3.6×10¹⁴ cations/cm²", "family": "thinner and thicker dipole layers between amorphous silica and largely crystalline hafnia", "design": {"dopant": "Pr", "codopant": "Ti", "share": 50, "cations": 4}, "added_cations_1e14_per_cm2": {"Pr": 1.81, "Ti": 1.81}, "method": "Learned potentials made this structure. NEP89 quenched the two films, and PET-MAD relaxed them, and then, with every mass set to 25 u, melted the middle of the stack at 5000 K, held it at 3200 K for 4.5 ps, cooled it to 1400 K in 9 ps and then to 100 K, and relaxed it. r²SCAN in our DFT code at 500 eV (PAW, Γ point, dipole correction) then relaxed it for up to 12 steps, towards 0.12 eV/Å. Atoms tagged 0 stayed where the potentials put them, and those tagged 2 moved as one body. The undoped stacks' and crystalline oxides' values were calculated beforehand in our DFT code, with the same PAW files. A threshold shift is the vacuum step of a blank, which is the same stack with a layer of HfO₂, less this stack's. The learned potential is poor for open 4f shells, so it melted La in place of Pr, and only the DFT relaxation tells the two apart. There Pr is trivalent, with its 4f electrons held in the core, so their levels are left out of the gap. The blank's layer has as many cations as this one. What HSE06 adds to the blank is taken from a blank with eight. No cell was tested for whether bonds still join the silica to the hafnia.", "check_against_measurements": "At this dose the method failed its check. With La, Al and Y, mean shifts from the blank were 0.165 V off, where predicting no shift gives 0.166, though the three came out in the measured order. From the stack with no layer, which wasn't the check's zero, they were 0.05 V off. The measured values were interpolated or scaled from other doses, and the other elements and quantities are unchecked at this one. No measured shift was compared for Pr. Measured with Ti alone, in other stacks: about +0.25 V for 1 nm of its oxide (Maeng et al., Applied Physics Letters 96, 082905, 2010).", "limits": "There is no silicon channel, gate metal or fixed charge, and the layer was put at the interface by hand. The potentials have no explicit long-range electrostatics. PET-MAD's energies favour large dipoles more than r²SCAN's do, so it probably exaggerates differences between layers. The slab's free faces can set its gap. The melt's height is fixed by an assumed volume for each oxide, which the added thickness mostly repeats.", "note": "This is one small glass. Its step scatters from glass to glass by 0.6 to 1.2 V, depending on the layer, so only the mean of many is a prediction. A state's shares are as our DFT code divides it among the atoms, and another division would give other shares.", "caution": "Some of these results are doubtful; see the notes after them.", "zero_of_the_shifts": "The blank only adds HfO₂ to HfO₂, which should shift nothing, yet its vacuum step lies 0.21 ± 0.05 V from that of the stack with no layer, for an unknown cause. So the zero of these shifts is unsure by about that much, and those from the blank were mostly more negative than the measured ones.", "threshold_shift_of_all_cells_V": {"mean": -0.266, "standard_error": 0.067, "cells": 128, "mean_from_the_stack_with_no_layer": -0.053}, "r2SCAN": {"vacuum_step_hafnia_less_silica_eV": -1.768, "slab_gap_eV": 4.227, "highest_filled_state_shares": {"Si": 0.02, "O": 0.95, "Hf": 0.01, "Ti": 0.01, "Pr": 0.01}, "lowest_empty_state_shares": {"Si": 0.01, "O": 0.24, "Hf": 0.07, "Ti": 0.66, "Pr": 0.02}, "threshold_shift_V": 0.43, "largest_force_left_eV_per_angstrom": 0.102, "dopants": {"Pr": {"effective_coordination_number": 5.13, "oxygen_bond_angstrom": 2.396, "share_of_its_oxygens_on_Si": 0.27, "share_of_its_oxygens_on_Hf": 0.64}, "Ti": {"effective_coordination_number": 3.7, "oxygen_bond_angstrom": 1.819, "share_of_its_oxygens_on_Si": 0.62, "share_of_its_oxygens_on_Hf": 0.25}}, "Si_O_Si_bridges": 39, "oxygens_on_one_Si": 18, "O_O_bonds": 0}, "structure_from_the_learned_potentials": {"cell_angstrom": [10.5, 10.5, 28.0], "elements": "Si O O O O Si Si O O O Si O Si O O Si Si O Si Si O O O O O O O Si O O Si O O O O O O O Si O Si Si O O Si O Si O O O O Si O O O O Si O O O Si O O Si O O Si O O Si Si Si O O O O Hf O O Hf Hf O O O O O Hf O O O O O Hf O O O Hf O O O O O O Hf O O Hf Hf Hf O O O O O Hf O O Hf Hf Hf O O Hf O O Hf O O O O Hf Hf O O Hf O Hf O Hf Hf O Hf Hf O Ti O Pr O O O Pr O O Ti O", "tags": "11111010010010001101010101001101001111001001101010010010000111100101101111211121121112111212112221221111212212122111111222222121212211222212222211111111111", "positions_angstrom": [[10.24, 1.312, 11.788], [8.682, 3.572, 17.512], [4.111, 8.149, 12.164], [7.482, 8.965, 12.322], [8.381, 4.416, 12.83], [1.683, 9.349, 5.952], [9.136, 6.929, 9.611], [3.358, 4.165, 8.548], [4.925, 0.256, 5.71], [8.46, 8.296, 10.062], [9.61, 0.079, 6.136], [5.833, 0.377, 8.177], [2.855, 2.16, 11.512], [0.012, 7.313, 8.828], [5.95, 8.423, 5.38], [5.747, 9.278, 8.446], [7.937, 1.864, 10.018], [2.896, 3.713, 12.053], [7.364, 8.308, 6.224], [7.383, 9.268, 10.746], [2.105, 6.207, 7.796], [1.272, 1.872, 11.708], [8.967, 1.576, 5.958], [9.744, 1.599, 13.309], [4.511, 8.769, 7.501], [5.894, 8.989, 10.035], [7.072, 8.589, 7.808], [4.584, 9.181, 5.907], [10.241, 10.186, 11.584], [2.122, 10.049, 12.414], [1.116, 0.447, 8.257], [3.962, 1.46, 12.451], [8.209, 4.13, 6.649], [3.106, 8.949, 5.229], [9.265, 6.806, 13.505], [0.235, 9.321, 15.496], [7.704, 0.284, 10.334], [5.824, 10.171, 13.789], [8.014, 2.541, 6.88], [8.266, 6.064, 8.549], [6.824, 8.908, 13.819], [0.682, 6.831, 7.424], [0.907, 7.991, 6.346], [1.648, 8.108, 10.87], [7.22, 4.091, 17.995], [1.533, 2.036, 8.242], [9.452, 5.593, 12.469], [8.243, 2.182, 8.452], [1.562, 5.046, 10.23], [2.145, 10.183, 7.264], [6.48, 2.259, 6.473], [1.224, 9.647, 11.154], [10.131, 0.107, 7.694], [10.202, 5.732, 6.768], [9.396, 2.146, 10.726], [7.892, 6.78, 6.055], [8.597, 5.654, 6.999], [3.987, 2.076, 7.282], [8.492, 9.428, 5.817], [9.354, 6.038, 10.929], [1.809, 4.896, 11.84], [3.6, 6.584, 9.932], [6.792, 2.733, 10.703], [5.31, 1.259, 6.914], [0.48, 10.253, 5.258], [3.4, 2.04, 9.99], [3.064, 2.584, 8.48], [1.428, 10.387, 9.726], [2.599, 6.223, 12.371], [2.675, 5.5, 9.115], [3.036, 7.36, 11.26], [2.317, 6.501, 15.86], [3.702, 8.51, 14.768], [3.776, 5.86, 19.07], [2.006, 9.298, 20.957], [1.98, 10.479, 17.237], [3.708, 9.492, 16.485], [7.779, 8.929, 15.162], [9.005, 9.298, 20.956], [1.899, 6.582, 18.689], [0.204, 4.064, 17.166], [3.757, 8.972, 22.77], [3.617, 5.923, 15.139], [1.811, 5.38, 17.005], [0.179, 0.278, 19.186], [2.002, 1.325, 20.756], [7.013, 9.237, 17.305], [0.226, 5.414, 19.067], [6.088, 4.925, 17.208], [5.506, 4.046, 20.956], [7.305, 0.084, 18.915], [9.006, 4.05, 20.959], [5.607, 6.474, 18.457], [5.444, 0.116, 16.955], [3.755, 1.279, 22.71], [0.255, 6.531, 22.72], [3.757, 10.411, 21.239], [6.846, 2.66, 18.669], [7.256, 6.53, 22.715], [2.007, 4.05, 20.954], [9.505, 6.059, 16.768], [5.277, 8.073, 17.234], [3.732, 0.029, 19.141], [5.255, 1.286, 18.647], [0.258, 3.72, 22.769], [7.212, 7.752, 18.747], [5.505, 7.826, 22.346], [0.255, 10.413, 21.24], [3.88, 10.028, 13.388], [7.254, 3.72, 22.771], [9.399, 0.714, 17.016], [0.255, 8.974, 22.769], [9.003, 1.326, 20.759], [0.224, 2.762, 18.806], [9.693, 7.575, 15.283], [3.787, 2.555, 18.505], [1.586, 2.579, 16.783], [8.967, 1.702, 18.655], [9.115, 6.873, 18.602], [9.005, 7.826, 22.346], [9.007, 6.577, 20.762], [3.757, 6.53, 22.718], [5.505, 2.574, 22.345], [5.503, 1.325, 20.759], [0.255, 1.28, 22.712], [2.038, 1.606, 18.568], [7.254, 8.971, 22.77], [0.388, 7.982, 18.778], [5.503, 6.573, 20.762], [6.092, 7.473, 14.006], [9.006, 2.575, 22.345], [2.005, 7.827, 22.35], [3.244, 0.457, 15.053], [7.468, 5.29, 19.127], [0.256, 5.165, 21.247], [5.507, 9.296, 20.954], [3.757, 5.164, 21.244], [7.256, 1.279, 22.716], [0.125, 9.63, 17.52], [7.256, 5.162, 21.244], [2.004, 6.577, 20.765], [2.006, 2.575, 22.342], [7.257, 10.413, 21.242], [3.756, 3.721, 22.77], [8.852, 3.1, 14.056], [5.155, 5.292, 12.88], [5.831, 3.184, 12.673], [8.961, 8.462, 17.25], [2.563, 7.71, 17.039], [0.403, 4.79, 12.602], [1.023, 1.156, 15.07], [1.032, 6.818, 14.985], [7.262, 2.627, 14.472], [4.502, 6.699, 13.663], [10.125, 3.43, 15.311]]}, "structure_after_r2SCAN": {"cell_angstrom": [10.5, 10.5, 28.0], "elements": "Si O O O O Si Si O O O Si O Si O O Si Si O Si Si O O O O O O O Si O O Si O O O O O O O Si O Si Si O O Si O Si O O O O Si O O O O Si O O O Si O O Si O O Si O O Si Si Si O O O O Hf O O Hf Hf O O O O O Hf O O O O O Hf O O O Hf O O O O O O Hf O O Hf Hf Hf O O O O O Hf O O Hf Hf Hf O O Hf O O Hf O O O O Hf Hf O O Hf O Hf O Hf Hf O Hf Hf O Ti O Pr O O O Pr O O Ti O", "tags": "11111010010010001101010101001101001111001001101010010010000111100101101111211121121112111212112221221111212212122111111222222121212211222212222211111111111", "positions_angstrom": [[10.28, 1.273, 11.775], [8.797, 3.499, 17.443], [4.172, 8.138, 12.113], [7.547, 8.982, 12.306], [8.418, 4.347, 12.827], [1.683, 9.349, 5.952], [9.144, 6.907, 9.61], [3.358, 4.165, 8.548], [4.925, 0.256, 5.71], [8.472, 8.268, 10.063], [9.61, 0.079, 6.136], [5.833, 0.377, 8.177], [2.889, 2.16, 11.514], [0.012, 7.313, 8.828], [5.95, 8.423, 5.38], [5.747, 9.278, 8.446], [7.976, 1.847, 10.017], [2.916, 3.71, 12.05], [7.364, 8.308, 6.224], [7.41, 9.261, 10.727], [2.105, 6.207, 7.796], [1.311, 1.846, 11.745], [8.967, 1.576, 5.958], [9.757, 1.525, 13.293], [4.511, 8.769, 7.501], [5.909, 8.995, 10.039], [7.072, 8.589, 7.808], [4.584, 9.181, 5.907], [10.288, 10.146, 11.573], [2.179, 10.031, 12.382], [1.116, 0.447, 8.257], [4.027, 1.472, 12.432], [8.209, 4.13, 6.649], [3.106, 8.949, 5.229], [9.273, 6.752, 13.478], [0.323, 9.267, 15.428], [7.754, 0.263, 10.3], [5.881, 10.172, 13.765], [8.014, 2.541, 6.88], [8.266, 6.064, 8.549], [6.881, 8.907, 13.79], [0.682, 6.831, 7.424], [0.907, 7.991, 6.346], [1.692, 8.092, 10.84], [7.33, 4.01, 17.904], [1.533, 2.036, 8.242], [9.468, 5.538, 12.445], [8.243, 2.182, 8.452], [1.568, 5.051, 10.232], [2.145, 10.183, 7.264], [6.48, 2.259, 6.473], [1.268, 9.625, 11.128], [10.131, 0.107, 7.694], [10.202, 5.732, 6.768], [9.454, 2.111, 10.702], [7.892, 6.78, 6.055], [8.597, 5.654, 6.999], [3.987, 2.076, 7.282], [8.492, 9.428, 5.817], [9.364, 5.989, 10.912], [1.836, 4.899, 11.835], [3.633, 6.559, 9.917], [6.843, 2.684, 10.75], [5.31, 1.259, 6.914], [0.48, 10.253, 5.258], [3.405, 2.037, 9.986], [3.064, 2.584, 8.48], [1.457, 10.385, 9.716], [2.634, 6.225, 12.354], [2.675, 5.5, 9.115], [3.079, 7.349, 11.234], [2.4, 6.456, 15.771], [3.77, 8.475, 14.706], [3.885, 5.764, 18.985], [2.122, 9.214, 20.869], [2.075, 10.41, 17.181], [3.792, 9.447, 16.418], [7.838, 8.915, 15.135], [9.12, 9.214, 20.868], [2.011, 6.499, 18.602], [0.319, 3.987, 17.088], [3.872, 8.888, 22.682], [3.694, 5.874, 15.051], [1.899, 5.324, 16.901], [0.273, 0.2, 19.108], [2.118, 1.241, 20.668], [7.096, 9.153, 17.229], [0.344, 5.335, 18.98], [6.212, 4.85, 17.101], [5.621, 3.962, 20.868], [7.427, 0.007, 18.824], [9.122, 3.966, 20.871], [5.708, 6.388, 18.358], [5.543, 0.042, 16.874], [3.871, 1.195, 22.622], [0.37, 6.447, 22.632], [3.873, 10.327, 21.151], [6.952, 2.585, 18.586], [7.371, 6.446, 22.627], [2.122, 3.966, 20.866], [9.597, 5.999, 16.692], [5.356, 7.998, 17.174], [3.859, -0.059, 19.052], [5.368, 1.213, 18.558], [0.374, 3.636, 22.681], [7.314, 7.65, 18.651], [5.621, 7.742, 22.258], [0.37, 10.329, 21.152], [3.939, 10.007, 13.339], [7.37, 3.636, 22.683], [9.597, 0.695, 16.916], [0.37, 8.89, 22.681], [9.119, 1.242, 20.671], [0.334, 2.699, 18.752], [9.78, 7.517, 15.223], [3.895, 2.473, 18.433], [1.693, 2.512, 16.722], [9.088, 1.632, 18.568], [9.226, 6.802, 18.524], [9.12, 7.742, 22.258], [9.122, 6.493, 20.674], [3.872, 6.446, 22.63], [5.62, 2.49, 22.257], [5.619, 1.241, 20.671], [0.371, 1.196, 22.624], [2.14, 1.544, 18.486], [7.369, 8.887, 22.682], [0.505, 7.896, 18.709], [5.619, 6.489, 20.674], [6.16, 7.47, 13.965], [9.121, 2.491, 22.257], [2.12, 7.743, 22.261], [3.29, 0.412, 15.002], [7.575, 5.196, 19.043], [0.372, 5.081, 21.158], [5.622, 9.212, 20.865], [3.872, 5.08, 21.156], [7.372, 1.195, 22.628], [0.247, 9.542, 17.462], [7.372, 5.078, 21.156], [2.12, 6.493, 20.677], [2.121, 2.491, 22.253], [7.372, 10.329, 21.154], [3.871, 3.637, 22.681], [8.892, 3.039, 14.053], [5.218, 5.295, 12.765], [5.885, 3.154, 12.705], [9.068, 8.411, 17.199], [2.648, 7.652, 16.96], [0.433, 4.777, 12.6], [1.022, 1.069, 15.038], [1.106, 6.779, 14.909], [7.298, 2.606, 14.519], [4.582, 6.674, 13.589], [10.225, 3.362, 15.249]]}, "notes_on_the_results": {"known_limit": "Where our DFT code holds a lanthanide's 4f shell in the core, it uses pslibrary's PAW files with an added f projector. That projector was set by agreement with VASP, so a repeat in VASP isn't wholly independent. "}, "run_times": ["melt and quench of 2 cells with the learned potential PET-MAD, 64 runs (155 atoms): 2,982 to 7,378 s each on 4 vCPUs (AMD EPYC, Intel Xeon).", "r²SCAN relaxation in our DFT code, 128 runs (155 atoms): 131 to 1,157 s each on 16 vCPUs (AMD EPYC, Intel Xeon).", "HSE06 single point in our DFT code, 4 runs (155 atoms): 582 to 663 s each on 16 vCPUs (AMD EPYC)."]}